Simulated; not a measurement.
{"film": "amorphous In–Ga–Zn oxide (In:Ga:Zn = 1:3:2)", "defect": "an oxygen vacancy", "method": "Plane-wave PAW DFT in VASP 6.6.1, with the potentials In_d, Ga_d_GW, Zn, O and H, at 450 eV, in a periodic amorphous cell of about 72 metal atoms, made self-consistent at the one k-point (¼, ¼, ¼). Each run begins with a rough one in PBEsol, which in a charged cell gives a BRMIX warning, as it starts from neutral atoms. Every run is a single point at a structure that r²SCAN relaxed in our DFT code, in a cell that a learned potential had quenched. A defect's structure is a minimum from a search about one site. It needn't be the lowest there, nor its charge the stable one. The cell has one defect for about 100 O, and a uniform background cancels any charge. Its O are matched to the perfect film's by the least movement, which also names any vacant site, and a distance from the defect is from the nearest of that site and its H. The O K edge is the absorption of X-rays by one O's 1s electron, in the dipole approximation, as the mean of three polarisations. The cell is made self-consistent, without spin, with a whole 1s electron or half of one taken from that O and from the cell, in the meta-GGA r²SCAN or LAK. With that density held, the empty levels are found at four special k-points. A line's energy is its level, plus the cost in total energy of the whole hole in the same functional, plus one constant for each method, which puts crystalline ZnO's highest peak at 537.6 eV, the median of seven published spectra, which span 1.1 eV. Lines are Gaussians, 1 eV wide at half height, and there are no vibrations or excitations of a second electron. Everything is for 528 to 548 eV. The edge is where the cross-section first reaches 0.25 Mb, the mean energy is weighted by it, and a peak is a maximum that stands out by 3% of the highest. An initial-state shift is the depth of r²SCAN's 1s level with no hole, less the mean in the perfect cell. For that, the levels of the half of the atoms that lie furthest from the defect are aligned with the perfect cell's. The O is the hydroxyl's, or at a vacancy the one within 4 Å whose level the vacancy changes most, up or down. It's compared with the O at the same site of the perfect film. A film's spectrum would be the mean over all its O. The initial-state shifts aren't corrected for the charged defect's periodic images or background. In, Ga and Zn count as bonded to O within 2.65, 2.35 and 2.5 Å, and to H within 2.45, 2.2 and 2.25, and H to O within 1.3.", "film's_making": "The film is modelled by 8 cubic, periodic and stoichiometric cells of 168 atoms, with no surface and no hydrogen of their own. A learned potential cooled each from a melt, at 10 K/ps from 1,900 to 700 K, at no pressure. r²SCAN relaxed the cells to zero pressure, though a cube keeps a shear stress of about 1 GPa, and aged them: it put a vacancy (neutral, and +2) or a proton at each O, or a hydride beside each metal atom, relaxed, undid that and relaxed again, and kept any form that was over 0.04 eV lower with no O–O or metal–metal bond. A wider search can still find lower ones. A sputtered or ALD film isn't made so, and its structure may differ.", "known_errors": "At three sites in r²SCAN with a whole hole, a 3×3×3 mesh in place of the four k-points changed the cross-section by 1% on average, and moved the edge and peaks by at most 0.1 eV, though a faint peak can come or go. No larger cell was tried, and no second code has repeated a spectrum.", "lab_check": "Six measured peaks of crystalline β-Ga₂O₃, In₂O₃ and Mg(OH)₂ were compared with our nearest ones. On the scale that we had fixed beforehand, from the highest peaks of ZnO and MgO, r²SCAN's with a whole hole were 1.0 eV off on average, or 30% of the peaks' spacing, which misses our bar of 15%. That matched different peaks of MgO, so after seeing the spectra we set the scale here on ZnO alone. On it the miss is 0.5 eV (15%) with a whole hole in either functional, which is no fresh test. Half a hole does as well on the oxides, but gives no separate first peak in the hydroxide. The heights weren't checked, and we found no measured spectrum of a film like these or of a defect.", "series": "O K edges: oxygen vacancies in amorphous In–Ga–Zn oxide (In:Ga:Zn = 1:3:2)", "cell": {"name": "cell 5, site 165", "atoms_with_no_defect": "In12 Ga36 Zn24 O96", "side_Å": 12.89, "film's_density_g/cm³": 5.48}, "charge": "+2", "metals_about_the_vacant_site_in_the_perfect_film": "InGaZn", "atoms_within_4_Å_of_the_defect_or_described_below,_by_their_numbers_in_this_cell,_xyz_in_Å": "the vacant site: 0.00 0.00 0.00; Zn 71: 0.55 -1.10 2.07; O 152: 0.27 1.60 -2.23; O 100: -2.21 -1.40 -1.01; In 11: -1.35 2.54 0.56; O 117: -0.84 -2.34 1.69; O 111: 0.62 2.98 0.19; Ga 44: 1.56 0.50 -2.79; Ga 29: -1.80 -2.73 0.17; O 151: 2.38 -1.63 1.61; O 142: 0.21 -0.93 -3.20; O 164: 2.83 -0.39 -1.75; O 125: -3.11 1.15 0.57; Ga 25: -1.59 -1.21 -2.78; O 156: 1.17 0.25 3.25; Zn 58: 3.43 -0.69 0.08; O 105: -1.06 2.34 2.57; Zn 60: -1.53 2.01 -2.73; Zn 63: 0.78 3.36 -1.64; O 119: -2.66 0.29 -2.93; Zn 57: 0.67 2.08 3.33", "O": "atom 117", "is": "the most changed O within 4 Å", "neighbours_(and_how_many_O_each_metal_has)": "Ga at 1.84 Å (4 O), Zn at 1.90 Å (3 O), Zn at 2.13 Å (4 O), In at 2.37 Å (6 O)", "from_the_defect_Å": 3.01, "in_the_perfect_film": "Ga at 1.83 Å (4 O), Zn at 2.03 Å (4 O), Zn at 2.06 Å (4 O), In at 2.30 Å (6 O)", "moved_from_there_Å": 0.06, "initial-state_shift_in_r²SCAN_eV": 0.82, "of_which_the_change_from_the_perfect_film_eV": 0.36, "absorption_in_the_perfect_film": {"cross-section_in_Mb_at_every_0.5_eV_from_528_eV": {"r²SCAN, whole hole": "0.00 0.00 0.00 0.00 0.00 0.00 0.01 0.03 0.09 0.24 0.52 0.84 1.10 1.20 1.28 1.18 1.03 1.05 0.96 0.73 0.54 0.50 0.52 0.54 0.52 0.49 0.44 0.39 0.38 0.34 0.29 0.29 0.32 0.36 0.35 0.32 0.31 0.30 0.30 0.33 0.34", "r²SCAN, half a hole": "0.00 0.00 0.00 0.00 0.00 0.00 0.01 0.04 0.11 0.24 0.39 0.60 0.92 1.20 1.21 1.17 1.25 1.31 1.29 1.08 0.83 0.74 0.75 0.73 0.69 0.61 0.52 0.52 0.50 0.41 0.36 0.38 0.43 0.43 0.39 0.38 0.36 0.34 0.34 0.35 0.37", "LAK, whole hole": "0.00 0.00 0.00 0.00 0.00 0.00 0.01 0.04 0.11 0.28 0.56 0.86 1.10 1.22 1.28 1.11 0.99 1.02 0.88 0.66 0.51 0.47 0.50 0.52 0.49 0.46 0.42 0.38 0.37 0.33 0.28 0.29 0.32 0.36 0.35 0.32 0.31 0.29 0.30 0.32 0.33"}, "peaks_in_eV_(and_Mb)": {"r²SCAN, whole hole": "535.0 (1.29), 539.5 (0.54), 544.7 (0.36)", "r²SCAN, half a hole": "534.7 (1.23), 536.7 (1.31), 544.2 (0.44)", "LAK, whole hole": "534.9 (1.29), 539.4 (0.52), 544.6 (0.36)"}, "edge_eV": {"r²SCAN, whole hole": 532.52, "r²SCAN, half a hole": 532.54, "LAK, whole hole": 532.43}, "mean_energy_eV": {"r²SCAN, whole hole": 538.32, "r²SCAN, half a hole": 538.65, "LAK, whole hole": 538.26}}, "absorption_with_the_defect": {"cross-section_in_Mb_at_every_0.5_eV_from_528_eV": {"r²SCAN, whole hole": "0.00 0.00 0.00 0.00 0.00 0.00 0.00 0.03 0.09 0.25 0.60 0.98 1.10 1.18 1.22 1.11 0.97 0.92 0.88 0.79 0.64 0.52 0.49 0.47 0.44 0.43 0.39 0.35 0.35 0.35 0.35 0.33 0.34 0.36 0.38 0.37 0.36 0.36 0.37 0.39 0.40", "r²SCAN, half a hole": "0.00 0.00 0.00 0.00 0.00 0.00 0.01 0.04 0.12 0.28 0.52 0.72 0.90 1.08 1.13 1.12 1.22 1.31 1.23 1.07 0.88 0.77 0.73 0.66 0.62 0.53 0.44 0.43 0.45 0.44 0.41 0.40 0.41 0.44 0.43 0.42 0.42 0.41 0.40 0.42 0.44", "LAK, whole hole": "0.00 0.00 0.00 0.00 0.00 0.00 0.02 0.08 0.16 0.35 0.69 0.93 0.99 1.11 1.18 1.08 0.96 0.92 0.85 0.71 0.58 0.51 0.49 0.44 0.40 0.39 0.37 0.33 0.33 0.35 0.34 0.33 0.34 0.36 0.39 0.37 0.34 0.34 0.35 0.36 0.38"}, "peaks_in_eV_(and_Mb)": {"r²SCAN, whole hole": "534.9 (1.22)", "r²SCAN, half a hole": "536.5 (1.31), 544.6 (0.44)", "LAK, whole hole": "534.9 (1.18), 545.0 (0.39)"}, "edge_eV": {"r²SCAN, whole hole": 532.5, "r²SCAN, half a hole": 532.43, "LAK, whole hole": 532.29}, "mean_energy_eV": {"r²SCAN, whole hole": 538.45, "r²SCAN, half a hole": 538.74, "LAK, whole hole": 538.35}}, "change_from_the_perfect_film_eV": {"edge": {"r²SCAN, whole hole": -0.01, "r²SCAN, half a hole": -0.11, "LAK, whole hole": -0.14}, "mean energy": {"r²SCAN, whole hole": 0.13, "r²SCAN, half a hole": 0.09, "LAK, whole hole": 0.09}}, "run_times": ["r²SCAN ground state, with core levels and field gradients, in VASP, 2 runs (167 to 168 atoms): 504 to 782 s each on 16 vCPUs (AMD EPYC, Intel Xeon).", "r²SCAN single point with a core hole, and its absorption at that density, in VASP, 2 runs (167 to 168 atoms): 2,648 to 3,168 s each on 16 vCPUs (AMD EPYC, Intel Xeon).", "r²SCAN single point with half a core hole, and its absorption at that density, in VASP, 2 runs (167 to 168 atoms): 2,420 to 2,827 s each on 16 vCPUs (AMD EPYC).", "LAK single point with a core hole, and its absorption at that density, in VASP, 2 runs (167 to 168 atoms): 2,139 to 2,529 s each on 16 vCPUs (AMD EPYC, Intel Xeon).", "LAK ground state, with core levels and field gradients, in VASP, 2 runs (167 to 168 atoms): 910 to 1,014 s each on 16 vCPUs (AMD EPYC, Intel Xeon)."]}